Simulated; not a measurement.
{"formula": "Ta4V2C3As3", "space_group": "C2/c", "property": "magnetic ground state among collinear orders", "method": {"name": "r²SCAN", "program": "dft", "known_error": "On metals of V to Ni other than oxides and halides in our tests, it told rightly whether a magnet has a net moment or is an antiferromagnet in 82 of 96, made strong magnets' net moments 14% too large on average, and gave moments to 13 of 22 that have no magnetic order. Its competing phases and elements may have used any of our builds. Put on one zero, their energies agreed within 0.13 meV per atom in nine of ten, but about one magnetic run in fifty ended in another state."}, "notes": ["The moments are spins alone, and a site's is that within a sphere whose radius is about 0.4 of its atom's shortest bond.", "The values with spin–orbit coupling rest on a further run, with no atom moved and the spins started along c. All the others leave it out.", "Plain r²SCAN's moments in the antiferromagnetic metals that we tested were about right where the measured ones are large, but 1 to 2 μB too high where those are about 2 μB or less. Plain r²SCAN also gives moments, small or large, to many metals that have no magnetic order."], "caution": "Some of these results are doubtful; see the notes after them.", "values": {"magnetic_order": "antiferromagnetic", "kind_of_order_is_decided_in_this_method": true, "net_moment_μB_per_formula_unit": 0.0, "site_moments_μB": {"V": [0.64, -0.64]}, "with_spin_orbit": {"sizes_of_spin_moments_μB": {"V": 0.62}}, "without_it_on_the_same_k_points": {"sizes_of_spin_moments_μB": {"V": 0.61}}, "list_of_orders": [{"order": "the ground state's order (spins opposed in all of the V–V pairs at 2.70 Å and all at 4.38 Å)", "energy_meV_per_magnetic_atom": -2.2}, {"order": "spins opposed in all of the V–V pairs at 2.70 Å and none at 4.38 Å (0.4 μB on V)", "energy_meV_per_magnetic_atom": -0.5}, {"order": "no moments", "energy_meV_per_magnetic_atom": 0}]}, "structure": {"cell": {"a": 9.795, "b": 5.654, "c": 12.119, "beta": 105.65}, "sites": [["Ta", "8f", 0.1153, 0.0873, 0.0967], ["Ta", "8f", 0.2196, 0.0812, 0.4033], ["V", "8f", 0.0512, 0.4191, 0.9129], ["C", "4c", 0.25, 0.25, 0], ["C", "8f", 0.0834, 0.2504, 0.5], ["As", "4e", 0, 0.8945, 0.25], ["As", "8f", 0.1555, 0.4277, 0.2504]], "relaxed_in": "r²SCAN", "starting_structure": "a calculated one from the Open Quantum Materials Database"}, "ground_state": {"method": "r²SCAN", "program": "dft", "energy_above_hull_meV_per_atom": 23}, "notes_on_the_results": {"notes": ["By their coarse meshes of k-points, the list's energies can be several meV off.", "Spins are opposed in all of the V–V pairs at 2.73 Å and in none at 3.80 Å. The spins form (001) layers 2.0 to 3.8 Å apart, two up and two down. Only some starts reach its moments, and DFT often gives such a metal moments that the real one lacks, so this one's may not be real.", "This is the lowest state found from 12 collinear starts. The list's distances and energies, per V, are from rougher runs with fewer k-points, on the structure relaxed from parallel spins. With the two compared states relaxed and with the full k-points, this state lies 4.9 meV per V below the state without moments."]}}